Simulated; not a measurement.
{"formula": "AgVO(AsO4)", "space_group": "C2/c", "property": "band gap and magnetic moments under pressure", "method": {"name": "r²SCAN+U (U = 1 eV on V), from cells of slightly less and more volume with the shape and atoms relaxed, at 0 K", "program": "dft", "known_error": "In our tests of r²SCAN on nine mostly stiff crystals without moments, the gap's dE/d ln V was on average 1.0 eV from the measured one and its dE/dP 7 meV per GPa, though a soft crystal's error per GPa can be many times that, and those tests say nothing of a magnet's slopes."}, "notes": ["The remaining notes are on the crystal's structure and ground state.", "r²SCAN+U can choose the wrong magnetic order, or give one to a crystal that really has none.", "A U can give moments to a compound with one d electron that really has none, as it does the metal SrVO₃, and VO₂, whose ions really pair."], "caution": "The crystal's structure or ground state is in some doubt; see the notes after the results.", "values": {"gap_slope_with_pressure_meV_per_GPa": -25.9, "gap_slope_with_log_volume_eV": 2.95, "least_direct_gap_slope_with_log_volume_eV": 2.89, "log_moment_slope_with_log_volume": 0.12, "hydrostatic_bulk_modulus_GPa": 114}, "structure": {"cell": {"a": 6.691, "b": 8.902, "c": 7.015, "beta": 113.73}, "sites": [["Ag", "4e", 0, 0.3289, 0.25], ["V", "4a", 0, 0, 0], ["As", "4e", 0, 0.6864, 0.25], ["O", "4e", 0, 0.0547, 0.25], ["O", "8f", 0.1081, 0.2047, 0.6161], ["O", "8f", 0.1913, 0.4282, 0.9176]], "relaxed_in": "r²SCAN+U (U = 1 eV on V)", "starting_structure": "a calculated one from the Alexandria database"}, "ground_state": {"method": "r²SCAN+U", "program": "dft", "energy_above_hull_meV_per_atom": 14, "band_gap_eV": 0.68, "magnetic_order": "antiferromagnetic", "kind_of_order_is_decided_in_this_method": false}, "notes_on_the_results": {"notes": ["With 2% less and more volume (steps of 0.02 in ln V), and the shape and atoms relaxed, in the same magnetic order, the pressure changes by +2.40 and −2.17 GPa, which is a bulk modulus of 114 GPa. Each 1% of volume changes a by 0.58%, b by 0.20% and c by 0.33%, and the angles too.", "The r²SCAN+U gap changes by −59 meV when squeezed and by +59 meV when stretched, so dE/d ln V is 2.95 eV and dE/dP is −25.9 meV per GPa.", "The least direct gap changes by −57 meV when squeezed and by +58 meV when stretched, so its dE/d ln V is 2.89 eV and its dE/dP is −25.3 meV per GPa.", "The integral of the spin density's size, which is 0.17 μB per atom, changes by −0.18% when squeezed and by +0.29% when stretched, so d ln m/d ln V is 0.12.", "The remaining notes are on the crystal's structure and ground state.", "The crystal lies 14 meV per atom above another structure of this formula, one built by analogy with a form of NaVAsO₅, in space group P2_1/c.", "The magnetic order is undecided, since the lowest states are too close to rank with confidence."]}, "run_times": {"this_property": ["r²SCAN+U relaxation in a fixed cell, 7 runs (32 atoms, 120 k-points, spin-polarised): from 47 s (2 steps) to 72 s (5 steps) on 16 vCPUs (AMD EPYC), summing to 7.2 min.", "r²SCAN+U single point with band energies, 3 runs (32 atoms, 120 k-points, bands at 34 k-points, spin-polarised): 37 to 42 s each on 16 vCPUs (AMD EPYC), summing to 2.0 min.", "Together these used 2.4 vCPU-hours."]}}